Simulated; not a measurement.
{"formula": "BaCuCr2O8", "space_group": "P-1", "property": "band gap and magnetic moments under pressure", "method": {"name": "r²SCAN, from cells of slightly less and more volume with the shape and atoms relaxed, at 0 K", "program": "dft", "known_error": "In our tests of r²SCAN on nine mostly stiff crystals without moments, the gap's dE/d ln V was on average 1.0 eV from the measured one and its dE/dP 7 meV per GPa, though a soft crystal's error per GPa can be many times that, and those tests say nothing of a magnet's slopes."}, "notes": ["The remaining notes are on the crystal's structure and ground state.", "r²SCAN can choose the wrong magnetic order, or give one to a crystal that really has none."], "caution": "The crystal's structure or ground state is in some doubt; see the notes after the results.", "structure": {"cell": {"a": 4.948, "b": 4.98, "c": 7.794, "alpha": 88.6, "beta": 71.89, "gamma": 62.12}, "sites": [["Ba", "1a", 0, 0, 0], ["Cu", "1g", 0, 0.5, 0.5], ["Cr", "2i", 0.4981, 0.2602, 0.729], ["O", "2i", 0.1445, 0.748, 0.3394], ["O", "2i", 0.2219, 0.5356, 0.6579], ["O", "2i", 0.3587, 0.3293, 0.953], ["O", "2i", 0.4634, 0.0714, 0.3232]], "relaxed_in": "r²SCAN", "starting_structure": "a calculated one from the Alexandria database"}, "values": {"gap_slope_with_pressure_meV_per_GPa": -65.1, "gap_slope_with_log_volume_eV": 3.09, "least_direct_gap_slope_with_log_volume_eV": 2.88, "log_moment_slope_with_log_volume": -0.03, "hydrostatic_bulk_modulus_GPa": 47.4}, "ground_state": {"method": "r²SCAN", "program": "dft", "energy_above_hull_meV_per_atom": 36, "band_gap_eV": 0.92, "magnetic_order": "ferromagnetic", "kind_of_order_is_decided_in_this_method": false}, "notes_on_the_results": {"notes": ["With 2% less and more volume (steps of 0.02 in ln V), and the shape and atoms relaxed, in the same magnetic order, the pressure changes by +1.02 and −0.87 GPa, which is a bulk modulus of 47.4 GPa. Each 1% of volume changes a by 0.15%, b by 0.22% and c by 0.54%, and the angles too.", "The r²SCAN gap changes by −62 meV when squeezed and by +61 meV when stretched, so dE/d ln V is 3.09 eV and dE/dP is −65.1 meV per GPa.", "The least direct gap changes by −58 meV when squeezed and by +57 meV when stretched, so its dE/d ln V is 2.88 eV and its dE/dP is −60.7 meV per GPa.", "The integral of the spin density's size, which is 0.09 μB per atom, changes by +0.07% when squeezed and by −0.03% when stretched, so d ln m/d ln V is −0.03. The net moment doesn't change.", "The remaining notes are on the crystal's structure and ground state.", "The crystal's relaxation began in space group R-3 with 12 atoms in the primitive cell, and didn't keep that symmetry.", "Without a U, the gap in r²SCAN of a compound with moments on an open d shell can be several times too narrow."]}, "run_times": {"this_property": ["r²SCAN relaxation in a fixed cell, 9 runs (12 atoms, 256 k-points, spin-polarised): from 27 s (1 step) to 52 s (5 steps) on 16 vCPUs (AMD EPYC), summing to 6.0 min.", "r²SCAN single point with band energies, 3 runs (12 atoms, 256 k-points, bands at 92 k-points, spin-polarised): 21 to 26 s each on 16 vCPUs (AMD EPYC), summing to 72 s.", "Together these used 1.9 vCPU-hours."]}}